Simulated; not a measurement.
{"formula": "Fe4NiGe2", "space_group": "R-3m", "property": "magnetocrystalline anisotropy and orbital moments", "method": {"name": "r²SCAN with spin–orbit coupling, in the projected form, by second variation, summed by tetrahedra", "program": "dft", "known_error": "On 20 ferromagnetic metals in our tests, given their measured structures and orders, it had the measured easy direction for 16 and the anisotropy constant within a factor of two for 10, but another order can reverse its sign. r²SCAN has no unique form for spins that can tilt. On 60 random magnets with small cells, in the DFT code but with smearing, older PAW data and coarser k-meshes, the spin–orbit part in its multicollinear form, which we trust less, differed from the projected form's by a median of 21%, and had the other sign for 6. In the projected form, second variation came within 10% of self-consistent runs for 56 of the 58 of those that had both."}, "notes": ["The anisotropy field is 2K/M, the magnetic hardness is √(K/μ₀M²), and the bound on the energy product is for a coercivity as large as that field.", "The anisotropy is for 0 K, and includes the dipolar energy. We haven't tested the orbital moments against measurements.", "An element's sites are numbered as they come in the structure.", "The remaining notes are on the crystal's structure and ground state.", "r²SCAN puts the magnetic metals Cr, Fe and Co too low in energy beside many of their compounds, so one that has been made can seem unstable, most of all where that element is among its competing phases.", "r²SCAN can give a metal moments that are too large, or that the real one lacks, and can choose the wrong order."], "structure": {"cell": {"a": 4.041, "c": 18.087}, "sites": [["Fe", "6c", 0, 0, 0.1389], ["Fe", "6c", 0, 0, 0.4298], ["Ni", "3a", 0, 0, 0], ["Ge", "6c", 0, 0, 0.2758]], "relaxed_in": "r²SCAN", "starting_structure": "a calculated one from the Alexandria database"}, "values": {"anisotropy_constant_MJ_per_m3": 0.31, "anisotropy_energy_meV_per_magnetic_atom": 0.041, "easy_axis": "c", "direction_is_clear_of_the_k_point_error": true, "anisotropy_field_T": 0.55, "magnetic_hardness_parameter": 0.44, "bound_on_the_energy_product_kJ_per_m3": 375, "spin_magnetisation_T": 1.4, "orbital_moments_μB": {"spins along c": {"Fe1": 0.051, "Fe2": 0.048, "Ni": 0.01}, "spins along a": {"Fe1": 0.047, "Fe2": 0.05, "Ni": 0.011}}}, "ground_state": {"method": "r²SCAN", "program": "dft", "energy_above_hull_meV_per_atom": 66, "magnetic_order": "ferromagnetic"}, "notes_on_the_results": {"notes": ["Spin–orbit coupling is added to the collinear state by second variation. In r²SCAN the spin moments within atomic spheres are Fe1 2.75, Fe2 2.47, Ni 0.26, Ge −0.05 μB.", "The easy axis is c. Spins at right angles to it, along a, cost 0.041 meV per magnetic atom more, so K = 0.309 MJ/m³, to within about 0.017 from the k-points and how they are summed.", "In meV per magnetic atom, the energy along a less that along c is made of +0.085 from spin–orbit coupling in second variation with smearing, +0.000 from removing the smearing and −0.044 from the dipolar fields between the atoms (without a sample's shape). Half the change in each element's spin–orbit energy is Fe +0.071, Ni +0.028, Ge −0.015. That splits what two elements cause together equally between them, and would add up to the first part if second order were exact.", "Orbital moments are means over a site's atoms, projected on orthogonalised (Löwdin) atomic orbitals, in second variation, and positive where parallel to the atom's spin.", "The dipolar part is summed over the spin density of the run without spin–orbit coupling. It leaves out each atom's field on itself, taking an atom to be all the points that lie nearest to it. With touching spheres as the atoms, it would be −0.043 meV per magnetic atom, in place of −0.044.", "In its projected form, r²SCAN sees the spin density only along the direction that is being tested, so a tilt of the spins away from that direction has no exchange field.", "The finest k-mesh has 4,000 points. The directions' energies are summed on it by tetrahedra, which have no smearing but converge more slowly with the k-mesh. The density, the spin and orbital moments and the elements' shares have a Gaussian smearing of 0.1 eV. The PAW data and the cutoff, of 561 eV, are the defaults of the DFT code."]}, "run_times": {"this_property": ["r²SCAN single point (7 atoms, 500 k-points, spin-polarised): 16 s on 4 vCPUs (Intel Xeon).", "NumPy and SciPy, dipolar sum over the spin density: 3 s on 4 vCPUs (Intel Xeon).", "r²SCAN single point with force-theorem magnetic anisotropy, continued from the converged state (7 atoms, 500 k-points, 4,000-point k-mesh for the non-self-consistent bands, spin-polarised): 2.3 min on 4 vCPUs (Intel Xeon).", "Together these used 10 vCPU-minutes."]}}